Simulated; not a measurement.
{"formula": "Ni5V(PO4)6", "space_group": "R3", "property": "altermagnetism and spin splitting", "method": {"name": "r²SCAN+U (U = 2.4 eV on Ni and 1 eV on V)", "program": "dft", "known_error": "Its classing of a given order agreed with a second analysis for all 137 antiferromagnets in our tests, so it is as sure as the calculated order and structure."}, "notes": ["The remaining notes are on the crystal's structure and ground state.", "In our tests on oxides of divalent Mn or Ni, the gap in r²SCAN with a U was mostly too narrow, by up to 1.8 eV.", "r²SCAN+U can choose the wrong magnetic order, or give one to a crystal that really has none."], "structure": {"cell": {"a": 8.494, "c": 20.244}, "sites": [["Ni", "3a", 0, 0, 0], ["Ni", "3a", 0, 0, 0.1393], ["Ni", "3a", 0, 0, 0.2792], ["Ni", "3a", 0, 0, 0.5037], ["Ni", "3a", 0, 0, 0.6428], ["V", "3a", 0, 0, 0.7868], ["P", "9b", 0.0002, 0.7016, 0.3933], ["P", "9b", 0.0033, 0.2971, 0.893], ["O", "9b", 0.01, 0.8097, 0.4531], ["O", "9b", 0.0427, 0.1994, 0.5724], ["O", "9b", 0.0543, 0.2192, 0.9514], ["O", "9b", 0.1365, 0.6723, 0.997], ["O", "9b", 0.1582, 0.4805, 0.4981], ["O", "9b", 0.156, 0.4875, 0.8764], ["O", "9b", 0.1595, 0.668, 0.7343], ["O", "9b", 0.1762, 0.157, 0.7196]], "relaxed_in": "r²SCAN+U (U = 2.4 eV on Ni and 1 eV on V)", "starting_structure": "a calculated one from the Alexandria database"}, "values": {"is_altermagnet": false, "largest_spin_moment_within_a_sphere_μB": 1.83}, "ground_state": {"method": "r²SCAN+U", "program": "dft", "energy_above_hull_meV_per_atom": 120, "magnetic_order": "antiferromagnetic"}, "notes_on_the_results": {"notes": ["In the calculated order, spins are opposed in all of the Ni4–Ni5 pairs at 2.81 Å and in none of the Ni1–Ni2 pairs at 2.82 Å. An element's sites are numbered as they come in the structure. The real crystal's pattern can be another.", "It isn't an altermagnet, since a translation takes one spin's atoms to the other's, which makes the two spins' bands the same at every k-point. None of the orders that were searched is one."]}}